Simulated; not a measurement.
{"formula": "Ti4Cu2O", "space_group": "Fd-3m", "property": "electron–phonon coupling and superconductivity", "method": {"name": "An attempt at harmonic phonons and their coupling to the electrons by linear response in r²SCAN, without spin–orbit coupling, and then at the isotropic Eliashberg equations, with an assumed μ* of 0.13, the conventional value (arXiv:cond-mat/9604124), which we take at the phonons' root mean square energy", "program": "dft", "known_error": "In our tests on 39 superconductors it gave 0.3 to 5.5 times the measured transition temperature, and typically 1.3 times, on 20 its λ was typically 1.5 times the value inferred from experiment, and a few metals that hardly superconduct, or don't, got transitions of up to 12 K."}, "notes": ["Spin fluctuations are left out, and if they are strong here they would lower the transition, or remove it.", "The remaining notes are on the crystal's structure and ground state.", "r²SCAN can give a metal moments that are too large, or that the real one lacks, and can choose the wrong order."], "caution": "Some of these results are doubtful; see the notes after them.", "structure": {"origin_choice": 2, "cell": {"a": 11.39}, "sites": [["Ti", "16c", 0, 0, 0], ["Ti", "48f", 0.4417, 0.125, 0.125], ["Cu", "32e", 0.2089, 0.2089, 0.2089], ["O", "16d", 0.5, 0.5, 0.5]], "relaxed_in": "r²SCAN", "starting_structure": "a measured one from the Crystallography Open Database"}, "values": {"electron_phonon_coupling_lambda": null, "superconducting_temperature_K": null}, "ground_state": {"method": "r²SCAN", "program": "dft", "energy_above_hull_meV_per_atom": 0, "magnetic_order": "ferromagnetic", "kind_of_order_is_decided_in_this_method": false}, "notes_on_the_results": {"notes": ["No value is given. The ground state has moments, which a run in PBEsol didn't keep, and this calculation is of the crystal without them.", "The run's numbers follow all the same. They may be far off.", "The DFT code relaxed the crystal again in r²SCAN, where its volume is 0.1% smaller. Linear response gave its harmonic phonons and their coupling to the electrons, on a mesh that stands for a supercell 11 Å wide. The electrons' smearing of 0.4 eV, with which the phonons were calculated, can hide a weak charge-density wave. For the sums over the Fermi surface, the phonons and their coupling were interpolated onto a much denser mesh.", "Coupling: λ = 0.54, with 1.01 states per eV per atom at r²SCAN's Fermi level. The density of states is averaged over much less than 0.1 eV, and a mean over that range differs from it. The phonons that couple have a logarithmic mean of 20.1 meV and a root mean square of 24.6 meV, so λ⟨ω²⟩ = 329 meV². That product goes inversely as the mass of the atoms that move, so it weighs light atoms most, and compares the strength of scattering only between crystals of like masses. The highest phonon is 59.6 meV.", "Phonons under 20.2 meV give half of λ. By wavevector, the 46% of the zone that couples most strongly gives half. The three lowest of the 84 branches give 11%. By the atoms that move, Ti gives 0.31, Cu gives 0.21 and O gives 0.03.", "Transition: the isotropic Eliashberg equations give 2.2 K with an assumed repulsion of μ* = 0.13 at the phonons' root mean square energy, 3.6 K with 0.10 and 1.3 K with 0.16. McMillan's formula gives 2.5 K, and Allen and Dynes's 2.6 K.", "The anisotropic equations, which let the gap vary over the Fermi surface as it can in a clean crystal, and follow the density of states away from the Fermi level, give 3.0 K. At a quarter of that temperature, the middle 90% of the states at the Fermi level have gaps of 0.29 to 0.58 meV, a spread of 72% of their mean.", "The coupling makes the electrons 1 + λ = 1.54 times as heavy, and with that their heat capacity over the temperature is γ = 25.72 mJ/(mol K²) per formula unit. The bands alone give a plasma energy of E = 1.8 eV and a Fermi speed of v = 0.13 × 10⁶ m/s, in the mean over directions. Without defects, the London penetration depth is then ħc√(1 + λ)/E = 137 nm. Mitrović's fit gives a superconducting gap of Δ = 0.341 meV for the isotropic transition, and so a coherence length of ħv/(πΔ(1 + λ)) = 50.5 nm.", "With an eighth of the points on the mesh for the Fermi surface, λ comes out within 1%, and the transition within 0.1 K. The density of states on the mesh for the Fermi surface is 6% above the converged one, so λ is probably about as much too high. The figure that is given for the states at the Fermi level is the converged one, and not the mesh's. The phonons' own mesh wasn't refined. At q = (0.5, 0.5, 0.5) in the reciprocal axes of the cell that is given, where a distortion would double the primitive cell, the phonons are merely interpolated, so an instability there could be missed.", "The remaining notes are on the crystal's structure and ground state.", "The magnetic order is undecided, since the lowest states are too close to rank with confidence."]}, "run_times": {"this_property": ["r²SCAN single point, 2 runs (28 atoms): 10 s (3×3×3 k-mesh) and 39 s (6×6×6 k-mesh) on 4 vCPUs (AMD EPYC).", "r²SCAN relaxation (28 atoms, 5×5×5 k-mesh, 6 steps): 14 s on 16 vCPUs (AMD EPYC).", "r²SCAN DFPT electron–phonon coupling with its ground state, Boltzmann resistivity and Eliashberg equations (28 atoms, 108 k-points, 4-point q-mesh, 2,048-point fine k- and q-mesh): 82 min on 60 vCPUs (Intel Xeon).", "Together these used 82 vCPU-hours."]}}